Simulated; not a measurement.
{"title": "SiHCl₃(g) → SiCl₃* + H*, at neighbouring atoms of two dimers in one row (bare Ge and bare Ge) on Ge(001)-2×1", "sort": "dissociative adsorption", "process": "epitaxy on Ge from the vapour, or its doping, pretreatment or contamination", "equation": "SiHCl₃(g) → SiCl₃* + H*", "surface": "Ge(001)-2×1: rows of dimers, eight to a cell. It is clean. The site is neighbouring atoms of two dimers in one row (Ge and Ge), which are bare. In the equation, * marks a group on the surface.", "molecules": ["trichlorosilane"], "series": [{"series": "dissociative adsorption, as the reaction changes (crystal: Ge; face: (001)-2×1; cover of the other sites: none; at neighbouring atoms of two dimers in one row (bare Ge and bare Ge))", "what_changes": "the reaction", "here": "SiHCl₃(g) → SiCl₃* + H*"}, {"series": "dissociative adsorption, as the crystal changes (reaction: SiHCl₃(g) → SiCl₃* + H*; face: (001)-2×1; cover of the other sites: none; site: neighbouring atoms of two dimers in one row)", "what_changes": "the crystal", "here": "Ge, at neighbouring atoms of two dimers in one row (bare Ge and bare Ge)"}, {"series": "dissociative adsorption, as the site changes (reaction: SiHCl₃(g) → SiCl₃* + H*; crystal: Ge; face: (001)-2×1; cover of the other sites: none)", "what_changes": "the site", "here": "at neighbouring atoms of two dimers in one row (bare Ge and bare Ge)"}, {"series": "dissociative adsorption, as the site's atoms change (reaction: SiHCl₃(g) → SiCl₃* + H*; crystal: Ge; face: (001)-2×1; cover of the other sites: none; site: neighbouring atoms of two dimers in one row)", "what_changes": "the site's atoms", "here": "at neighbouring atoms of two dimers in one row (bare Ge and bare Ge)"}], "method": {"slab": "The slab has 7 atomic layers, and was built at the bulk's r²SCAN+rVV10 lattice constants. Its lowest two layers are held, as is the underside's ending of H. The top's reconstruction and cover were chosen, and weren't tested against others. For this record DFT relaxed all but the 64 held atoms of the slab's 144 (Ge₁₁₂H₃₂), in a periodic cell of 16.00 by 16.00 Å at 90° (2.56 nm²) that is 27.5 Å high.", "dft": "Plane-wave PAW DFT in our DFT code, with a cutoff of 510 eV (around which the plane waves fade out), the single k-point (0.25, 0.25), Gaussian smearing of 0.02 eV and a dipole correction. Each gas is one molecule in a box, at the same cutoff. Structures were converged on r²SCAN+rVV10's own forces, to 0.03 eV/Å unless a doubt says otherwise, by our optimiser, in which a learned potential only chooses the next point. Each energy is then a single point with a search for lower electronic states, magnetic ones included. The values in HSE06-D3(BJ), rev-vdW-DF2 and RPBE are such single points on r²SCAN+rVV10's structures, and not those methods' own minima or saddles. RPBE has no dispersion term, so can put a state that dispersion binds, as it does a large adsorbed molecule, far too high.", "search": "Paths were searched with the potential PET-MAD (PET-MAD-S 1.6, learned from r²SCAN without spin), with D3(BJ) added. From 2 choices of reacting atoms it relaxed 98 poses with the bonds half made, tried to climb from 6 of them to saddles, and drove the bonds from 10 other starts, and found 10 paths, repeats included. 2 of the lowest paths were then tried in DFT. The record gives one that runs downhill from the gas if there is one, and otherwise the lowest, preferring those without side reactions. Each saddle has a negative curvature in DFT, and was followed down on both sides. A lower path, or another reaction altogether, may exist. Any barrier between the gas and the path's start wasn't searched for in DFT.", "zero_point_terms": "They are harmonic, from the vibrations of 12 atoms at and around the reacting bonds, with all the others held. Each is for r²SCAN+rVV10's own states, and needn't suit a method whose value is between others.", "warnings": "The optimiser's points go through the program's interface for dynamics, which can warn of a trajectory's energy whenever the search jumps to an unrelated structure. A real change of electronic state at a given structure shows against its single point, and is then listed as a doubt."}, "known_errors": ["This sort of step missed our check against measurements. Against 3 measured activation energies of hydrides' and HCl's sticking on Si(001) and Ge(001), with zero-point terms added and the lowest of our mechanisms for each, r²SCAN+rVV10 was off by 0.33 eV on average (98% of their mean size), and too low in each. On the same structures the error was 0.26 eV (77%) in HSE06-D3(BJ), 0.21 eV (62%) in rev-vdW-DF2, 0.19 eV (57%) in RPBE. An apparent activation energy of sticking is only a rough measure of the saddle's energy from the gas.", "In 94 random steps of this kind, a second search with two to four times the tries found a path more than 0.1 eV lower, or one with no barrier, in 6, where barriers averaged 1.0 eV. Six slower ones hadn't ended, and neither search can find a mechanism that wasn't among its routes.", "On our structures, mostly of non-metals, VASP's single points repeated 133 of r²SCAN+rVV10's barriers to 0.008 eV on average (1% of their mean size), and 159 reaction energies to 0.012 eV (1%). A finer k-mesh moved such values by under 0.01 eV on average (under 1%), and by 0.17 eV at most.", "Energies are electronic ones, extrapolated to no smearing, with no zero-point, thermal or entropy terms and no spin–orbit coupling. They hold for this slab and coverage, and the slab's size wasn't varied for this case."], "reacting_bonds": {"site_and_mechanism": "SiCl₃ goes to a surface Ge atom and H to the other", "bonds_to_form": ["Si145–Ge15", "H149–Ge11"], "bonds_to_break": ["Si145–H149"]}, "outcome": "One saddle was found on the path.", "values": [{"quantity": "barrier", "definition": "The energy of the saddle less that of the path's start.", "eV": {"r²SCAN+rVV10": 0.42, "HSE06-D3(BJ)": 0.48, "rev-vdW-DF2": 0.42, "RPBE": 0.48}, "agreement": "The slab's 3 methods with dispersion span 0.06 eV, or 14% of r²SCAN+rVV10's value.", "zero_point_term_to_add_eV": {"r²SCAN+rVV10": -0.06}}, {"quantity": "saddle's energy from the gas", "definition": "The energy of the saddle less that of the reactants apart. It's negative where the saddle lies below the gas's level.", "eV": {"r²SCAN+rVV10": 0.0, "HSE06-D3(BJ)": -0.12, "rev-vdW-DF2": 0.04, "RPBE": 0.73}, "agreement": "The slab's 3 methods with dispersion disagree on the sign, and span 0.16 eV.", "zero_point_term_to_add_eV": {"r²SCAN+rVV10": -0.06}}, {"quantity": "reverse barrier", "definition": "The energy of the saddle less that of the path's end.", "eV": {"r²SCAN+rVV10": 1.55, "HSE06-D3(BJ)": 1.58, "rev-vdW-DF2": 1.28, "RPBE": 1.3}, "agreement": "The slab's 3 methods with dispersion span 0.30 eV, or 19% of r²SCAN+rVV10's value.", "zero_point_term_to_add_eV": {"r²SCAN+rVV10": -0.05}}, {"quantity": "largest rise", "definition": "Each method's own largest rise from one state to a later one, between the reactants and the products, among the states that it calculated. In r²SCAN+rVV10 it's from the path's start to the saddle.", "eV": {"r²SCAN+rVV10": 0.42, "HSE06-D3(BJ)": 0.48, "rev-vdW-DF2": 0.42, "RPBE": 0.73}, "agreement": "The slab's 3 methods with dispersion span 0.06 eV, or 14% of r²SCAN+rVV10's value.", "zero_point_term_to_add_eV": {"r²SCAN+rVV10": -0.06}}, {"quantity": "adsorption energy", "definition": "The energy of the path's start less that of the reactants apart. It's negative where the gas binds, before it reacts. Only places near the reacting sites were searched.", "eV": {"r²SCAN+rVV10": -0.42, "HSE06-D3(BJ)": -0.6, "rev-vdW-DF2": -0.38, "RPBE": 0.25}, "agreement": "The slab's 3 methods with dispersion agree on the sign, and span 0.22 eV, or 52% of r²SCAN+rVV10's value. RPBE, without dispersion, has the opposite sign to r²SCAN+rVV10.", "zero_point_term_to_add_eV": {"r²SCAN+rVV10": 0.01}}, {"quantity": "reaction energy", "definition": "The energy of the path's end less that of the reactants apart. It's negative where the step releases energy. The product is the minimum in which this path ends, and may not be the lowest.", "eV": {"r²SCAN+rVV10": -1.56, "HSE06-D3(BJ)": -1.69, "rev-vdW-DF2": -1.24, "RPBE": -0.58}, "agreement": "The slab's 3 methods with dispersion agree on the sign, and span 0.45 eV, or 29% of r²SCAN+rVV10's value. RPBE, without dispersion, has the same sign as r²SCAN+rVV10.", "zero_point_term_to_add_eV": {"r²SCAN+rVV10": -0.01}}], "rate_constants": {"about": "log₁₀ of rates in s⁻¹ over one saddle at one site, by harmonic transition-state theory. Each takes its method's energies, and r²SCAN+rVV10's quantum vibrations of the atoms that the zero-point terms cover, with those under 50 cm⁻¹ raised to that. The spread is that of the methods with dispersion. It isn't the whole error, since tunnelling, other paths, anharmonic motion and the other atoms' entropy are left out. None is given where a barrier is too low for the theory, or from a molecule that the method binds by under 3kT. They haven't been checked against measurements, and aren't rates of growth or etching.", "tables": [{"of": "From the gas over the saddle. It's for a free site and an ideal gas at 1 Torr, and holds while adsorbed molecules mostly desorb again. None is given where they would mostly fill the site.", "rates": [{"celsius": 300, "log10_per_second": {"r²SCAN+rVV10": 0.8, "HSE06-D3(BJ)": 1.8, "rev-vdW-DF2": 0.4, "RPBE": -5.7}, "spread_in_decades": 1.4}, {"celsius": 400, "log10_per_second": {"r²SCAN+rVV10": 0.8, "HSE06-D3(BJ)": 1.7, "rev-vdW-DF2": 0.5, "RPBE": -4.6}, "spread_in_decades": 1.2}, {"celsius": 500, "log10_per_second": {"r²SCAN+rVV10": 0.9, "HSE06-D3(BJ)": 1.6, "rev-vdW-DF2": 0.6, "RPBE": -3.9}, "spread_in_decades": 1.0}]}, {"of": "From the path's start over the saddle. The molecule can desorb instead, so this doesn't rank gases by how readily they react.", "rates": [{"celsius": 300, "log10_per_second": {"r²SCAN+rVV10": 8.6, "HSE06-D3(BJ)": 8.0, "rev-vdW-DF2": 8.5, "RPBE": null}, "spread_in_decades": 0.6}, {"celsius": 400, "log10_per_second": {"r²SCAN+rVV10": 9.0, "HSE06-D3(BJ)": 8.6, "rev-vdW-DF2": 9.0, "RPBE": null}, "spread_in_decades": 0.4}, {"celsius": 500, "log10_per_second": {"r²SCAN+rVV10": 9.4, "HSE06-D3(BJ)": 9.0, "rev-vdW-DF2": 9.4, "RPBE": null}, "spread_in_decades": 0.4}]}, {"of": "Backwards from the path's end over the saddle.", "rates": [{"celsius": 300, "log10_per_second": {"r²SCAN+rVV10": -0.5, "HSE06-D3(BJ)": -0.7, "rev-vdW-DF2": 1.9, "RPBE": 1.7}, "spread_in_decades": 2.6}, {"celsius": 400, "log10_per_second": {"r²SCAN+rVV10": 1.4, "HSE06-D3(BJ)": 1.3, "rev-vdW-DF2": 3.5, "RPBE": 3.3}, "spread_in_decades": 2.2}, {"celsius": 500, "log10_per_second": {"r²SCAN+rVV10": 2.9, "HSE06-D3(BJ)": 2.8, "rev-vdW-DF2": 4.7, "RPBE": 4.6}, "spread_in_decades": 1.9}]}]}, "notes": ["HSE06-D3(BJ)'s values are less sure, since the program warned of the saddle (dispersion reference change)."], "states": {"about": "All of these are r²SCAN+rVV10's, unless a key names another method. An atom's number is its place in the cell, and a bonded neighbour is any atom within about 1.3 times the sum of the covalent radii, which at a saddle can be a mere contact. Energies count from the surface before the step, with any arriving gas far away. An imaginary wavenumber is from DFT's curvature along a direction that the optimiser's model gave, so its size is a lower limit. Stiff vibrations are the harmonic ones above 1300 cm⁻¹, of the atoms around the reacting bonds alone. Bader's charges are left out where their basins were doubtful, and on a slab with covalent bonds between like atoms, where their signs can mislead. Löwdin's are on another scale, and are too positive by the electrons that their orbitals miss, as their mean shows. A slab's gap and edges are those of the whole thin slab at its k-points, surface states and underside included, so they aren't the material's own. Those points omit Γ, so they can overstate even the slab's gap, and serve only to compare states. Where a molecule has no bound empty level, its LUMO is a state of its box. The dipole is the whole cell's, and is positive where its positive end is on top.", "in_order": [{"state": "the surface before the step", "is": "a minimum", "bonded_neighbours_Å": {"Ge11": "Ge27 2.44, Ge23 2.44, Ge12 2.53", "Ge15": "Ge27 2.53, Ge16 2.53, Ge31 2.53"}, "loewdin_charges_e": {"Ge11": 0.2, "Ge15": -0.09, "mean of all atoms": 0.03}, "gap_eV": {"r²SCAN+rVV10": 0.72, "HSE06-D3(BJ)": 1.07}, "band_edges_from_the_vacuum_eV": {"r²SCAN+rVV10": {"highest_filled": -5.14, "lowest_empty": -4.41}, "HSE06-D3(BJ)": {"highest_filled": -5.23, "lowest_empty": -4.15}}, "dipole_e_Å": -0.1}, {"state": "the arriving gas", "is": "a molecule of SiHCl₃", "lengths_Å": {"Si145–H149": 1.47}, "stiff_vibrations_per_cm": [2303], "bonded_neighbours_Å": {"Si145": "H149 1.47, Cl148 2.03, Cl146 2.03, Cl147 2.03", "H149": "Si145 1.47"}, "loewdin_charges_e": {"Si145": 1.09, "H149": -0.08, "mean of all atoms": 0.07}, "homo_lumo_gap_eV": {"r²SCAN+rVV10": 7.45, "HSE06-D3(BJ)": 8.21}}, {"state": "the path's start", "is": "a minimum", "energy_eV": -0.42, "lengths_Å": {"Si145–Ge15": 3.98, "H149–Ge11": 3.59, "Si145–H149": 1.47}, "stiff_vibrations_per_cm": [2291], "bonded_neighbours_Å": {"Ge11": "Ge23 2.45, Ge27 2.45, Ge12 2.55", "Ge15": "Ge31 2.52, Ge16 2.52, Ge27 2.53", "Si145": "H149 1.47, Cl146 2.02, Cl148 2.03, Cl147 2.05", "H149": "Si145 1.47"}, "loewdin_charges_e": {"Ge11": 0.19, "Ge15": -0.12, "Si145": 1.07, "H149": -0.08, "mean of all atoms": 0.03}, "gap_eV": {"r²SCAN+rVV10": 0.73, "HSE06-D3(BJ)": 1.09}, "dipole_e_Å": 0.0}, {"state": "the saddle", "is": "a saddle", "energy_eV": 0.0, "lengths_Å": {"Si145–Ge15": 2.67, "H149–Ge11": 1.96, "Si145–H149": 1.61}, "angles_deg": {"H149–Si145–Ge15": 75, "Si145–H149–Ge11": 168}, "imaginary_wavenumber_per_cm": 55, "stiff_vibrations_per_cm": [1364], "bonded_neighbours_Å": {"Ge11": "H149 1.96, Ge27 2.43, Ge23 2.50, Ge12 2.58", "Ge15": "Ge27 2.44, Ge31 2.50, Ge16 2.51, Si145 2.67", "Si145": "H149 1.61, Cl146 2.08, Cl148 2.08, Cl147 2.09, Ge15 2.67", "H149": "Si145 1.61, Ge11 1.96"}, "loewdin_charges_e": {"Ge11": 0.16, "Ge15": -0.03, "Si145": 0.94, "H149": -0.1, "mean of all atoms": 0.03}, "gap_eV": {"r²SCAN+rVV10": 0.77, "HSE06-D3(BJ)": 1.12}, "dipole_e_Å": -0.6}, {"state": "the path's end", "is": "a minimum", "energy_eV": -1.56, "lengths_Å": {"Si145–Ge15": 2.35, "H149–Ge11": 1.54, "Si145–H149": 4.27}, "stiff_vibrations_per_cm": [2034], "bonded_neighbours_Å": {"Ge11": "H149 1.54, Ge27 2.45, Ge23 2.46, Ge12 2.58", "Ge15": "Si145 2.35, Ge31 2.44, Ge27 2.45, Ge16 2.50", "Si145": "Cl147 2.04, Cl146 2.05, Cl148 2.05, Ge15 2.35", "H149": "Ge11 1.54"}, "loewdin_charges_e": {"Ge11": 0.07, "Ge15": -0.06, "Si145": 0.94, "H149": -0.02, "mean of all atoms": 0.03}, "gap_eV": {"r²SCAN+rVV10": 0.73, "HSE06-D3(BJ)": 1.06}, "dipole_e_Å": -0.26}]}, "structures": {"about": "Positions in Å of the reacting groups and the atoms that hold them, with the vacuum along +z. The slab is periodic in its plane, so two bonded atoms may be printed a cell apart. The minima and saddles are r²SCAN+rVV10's.", "the path's start": "Ge11 8.97 8.01 14.93; Ge12 11.37 8.00 15.76; Ge15 8.65 12.04 15.72; Ge16 11.03 12.01 14.90; Ge23 8.10 5.88 14.09; Ge27 8.08 10.15 14.14; Ge31 8.09 13.90 14.11; Si145 7.32 9.33 18.31; Cl146 7.16 9.22 20.33; Cl147 7.26 7.43 17.54; Cl148 5.76 10.40 17.56; H149 8.59 9.94 17.93", "the saddle": "Ge11 8.92 8.12 15.12; Ge12 11.41 8.04 15.78; Ge15 8.69 11.83 15.40; Ge16 11.14 11.97 14.87; Ge23 8.08 5.95 14.23; Ge27 8.11 10.04 13.86; Ge31 8.05 13.91 14.17; Si145 7.93 10.49 17.58; Cl146 8.79 11.95 18.78; Cl147 7.68 9.01 19.04; Cl148 5.95 10.91 17.09; H149 8.52 9.36 16.59", "the path's end": "Ge11 8.80 7.97 15.39; Ge12 11.35 7.99 15.80; Ge15 8.74 12.00 15.19; Ge16 11.22 11.99 14.89; Ge23 8.12 5.95 14.14; Ge27 8.08 9.91 14.08; Ge31 8.06 14.03 14.01; Si145 8.05 12.21 17.43; Cl146 8.55 14.06 18.17; Cl147 8.88 10.79 18.64; Cl148 6.00 12.04 17.52; H149 8.07 8.00 16.74"}, "run_times": ["relaxations with the learned potential PET-MAD and D3(BJ) (144 atoms): 27 s on 8 vCPUs (AMD EPYC).", "r²SCAN+rVV10 relaxation in our DFT code, with the learned potential PET-MAD choosing the steps, 8 runs (144 to 151 atoms): 70 to 751 s each on 16 vCPUs (AMD EPYC, Intel Xeon).", "r²SCAN+rVV10 single point in our DFT code, with a search for lower electronic states, 9 runs (144 to 149 atoms): 153 to 3,111 s each on 16 vCPUs (AMD EPYC, Intel Xeon).", "search for the step's paths with the learned potential PET-MAD and D3(BJ) (149 atoms): 1,211 s on 16 vCPUs (Intel Xeon).", "r²SCAN+rVV10 relaxation of a molecule in our DFT code, with the learned potential PET-MAD choosing the steps (5 atoms): 15 s on 8 vCPUs (AMD EPYC).", "r²SCAN+rVV10 single point of a molecule in our DFT code, with a search for lower electronic states (5 atoms): 18 s on 8 vCPUs (AMD EPYC).", "r²SCAN+rVV10 search for saddles and their ends in our DFT code, with the learned potential PET-MAD choosing the steps (149 atoms): 3,779 s on 16 vCPUs (Intel Xeon).", "rev-vdW-DF2 single point of a molecule in our DFT code, with a search for lower electronic states (5 atoms): 12 s on 8 vCPUs (AMD EPYC).", "RPBE single point of a molecule in our DFT code, with a search for lower electronic states (5 atoms): 7 s on 8 vCPUs (AMD EPYC).", "HSE06-D3(BJ) single point of a molecule in our DFT code, with a search for lower electronic states (5 atoms): 16 s on 8 vCPUs (AMD EPYC).", "rev-vdW-DF2 single point in our DFT code, with a search for lower electronic states (144 atoms): 159 s on 16 vCPUs (AMD EPYC).", "RPBE single point in our DFT code, with a search for lower electronic states (144 atoms): 130 s on 16 vCPUs (AMD EPYC).", "HSE06-D3(BJ) single point in our DFT code, with a search for lower electronic states (144 atoms): 44 s on one H200.", "rev-vdW-DF2 single points on 3 structures in our DFT code, with a search for lower electronic states (149 atoms): 1,434 s on 16 vCPUs (Intel Xeon).", "RPBE single points on 3 structures in our DFT code, with a search for lower electronic states (149 atoms): 491 s on 16 vCPUs (AMD EPYC).", "HSE06-D3(BJ) single points on 3 structures in our DFT code, with a search for lower electronic states (149 atoms): 118 s on one H100.", "r²SCAN+rVV10 force constants by finite differences in our DFT code, 4 runs (144 to 149 atoms): 954 to 9,079 s each on 16 vCPUs (AMD EPYC, Intel Xeon).", "r²SCAN+rVV10 force constants by finite differences in our DFT code (5 atoms): 65 s on 8 vCPUs (AMD EPYC)."]}